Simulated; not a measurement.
{"material": "amorphous Ge₄₆S₃₅Se₁₉", "family": "infrared chalcogenide glasses", "design": {"base": "Ge", "second": "Se", "second_percent": 19, "third": "S", "third_percent": 35, "fourth": null, "fourth_percent": 0}, "nominal_atomic_percent": {"Ge": 46.0, "S": 35.0, "Se": 19.0}, "method": "One cell of this glass, which learned potentials quenched from the melt and DFT then relaxed. One cell's values scatter about the glass's. The melts were cooled under a load, which was chosen to bring six trial glasses near their measured densities. So fast a quench leaves more disorder than a real glass has, and the composition may really crystallise or unmix. VASP then calculated the cells in r²SCAN+rVV10 at one k-point, without spin. A cell counts as relaxed if no force is over 0.15 eV/Å. A learned potential proposes how the ions follow a strain or a field, and directions in which it slides are pinned. That can leave one cell's modulus a fifth too high. The moduli are Voigt's averages, an upper bound. Neighbours are counted within 0.4 Å of the sum of their covalent radii but not across four-membered rings, and their means are over the atoms. The mean bond length averages each kind of bond's median. The formation energy is from the elements' crystals and molecules, whose runs had their own cutoff and k-meshes, with no correction. The electrons' responses are plain r²SCAN's. The spectrum is of independent electrons on a finer mesh, with the empty bands raised by HSE06's shift. Tauc's line is fitted where α is 100,000 to 400,000 per cm. The index is at 1550 nm, from that spectrum alone. The index leaves out the defects' absorption, below the Tauc gap or under 0.25 eV in r²SCAN. A nearly gapless cell's index can be a fifth from the others'.", "check_against_measurements": {"summary": "Against measurements on chalcogenide films and glasses, this method's mean error, and its root-mean-square error in a change, were: density 3% low and 4% (32 cases, and 1 with no value); Young's modulus 14% low and 20% (32 cases); index 7% high and 11% (18 cases); dielectric constant κ 4% high and 24% (8 cases, and 2 with no value); Tauc gap 22% low and 29% (27 cases). Over amorphous materials of all sorts, they were 1% high and 2% for 50 bond lengths, and 1% high and 13% for 53 coordination numbers. Between like materials the Tauc gap did no better than predicting no change. There were too few cases to judge dielectric constant κ. No formation energy or thermal conductivity was compared.", "properties": {"density": {"bar": "met", "least_change_taken_as_resolved": "10%"}, "Young's modulus": {"bar": "missed, with an error in a change of 20%, against a bar of 13% and 44% for predicting no change", "least_change_taken_as_resolved": "22%"}, "refractive index": {"bar": "missed, with an error in a change of 11%, against a bar of 3.5% and 22% for predicting no change", "least_change_taken_as_resolved": "13%"}, "mean bond length": {"bar": "missed, with an error in a change of 2.7% among films, against a bar of 2% and 22% for predicting no change", "least_change_taken_as_resolved": "4%"}, "mean coordination number": {"bar": "missed, with an error in a change of 13% (15% among films), against a bar of 10% and 69% for predicting no change", "least_change_taken_as_resolved": "17%"}}, "failed": {"Tauc gap, between like materials": "an error in a change of 29%, against a bar of 9% and 24% for predicting no change"}}, "atoms_in_the_cell": {"Ge": 46, "S": 35, "Se": 19}, "density_g_per_cm3": 3.937, "youngs_modulus_gpa": 30.185, "mean_coordination": 2.88, "mean_bond_length_angstrom": 2.371, "formation_energy_ev_per_atom": -0.197, "bulk_modulus_gpa": 22.185, "shear_modulus_gpa": 11.854, "failures": [], "structure_from_the_learned_potential": {"cubic_cell_side_angstrom": 13.584, "positions_angstrom": {"Ge": [[10.234, 9.185, 8.438], [3.088, 11.719, 2.159], [2.837, 2.349, 2.531], [5.903, 7.849, 8.059], [6.36, 3.438, 5.536], [12.839, 7.28, 12.751], [10.316, 3.557, 3.44], [0.143, 4.057, 4.59], [9.104, 0.356, 4.139], [11.53, 10.406, 3.662], [2.013, 10.244, 10.267], [4.155, 10.23, 8.907], [7.24, 9.775, 6.747], [12.636, 13.073, 5.029], [9.797, 7.29, 6.697], [4.61, 11.937, 6.344], [7.25, 5.767, 5.133], [7.28, 2.634, 9.225], [9.603, 0.635, 11.03], [8.312, 10.898, 3.157], [0.338, 1.731, 8.764], [3.398, 7.729, 1.74], [8.809, 3.861, 12.072], [3.254, 2.415, 12.353], [0.154, 4.36, 11.371], [3.731, 5.249, 4.368], [10.574, 12.458, 0.968], [7.258, 7.315, 12.959], [5.976, 0.28, 12.338], [3.715, 0.961, 8.931], [6.462, 9.55, 1.915], [12.033, 3.557, 6.372], [6.737, 10.245, 10.126], [11.261, 10.804, 11.399], [0.994, 5.145, 8.177], [6.319, 4.116, 12.015], [1.562, 10.706, 4.805], [8.855, 6.592, 3.182], [4.638, 0.972, 3.538], [12.532, 10.31, 8.24], [1.021, 11.992, 11.924], [0.764, 8.336, 4.122], [3.6, 9.142, 13.251], [1.54, 6.121, 4.961], [12.503, 3.288, 0.805], [10.797, 4.913, 13.186]], "S": [[6.571, 11.534, 5.42], [1.581, 3.102, 7.519], [6.583, 2.074, 3.736], [7.243, 8.067, 9.954], [8.725, 8.87, 5.324], [10.593, 8.816, 10.65], [4.913, 12.474, 8.508], [8.467, 12.994, 2.035], [10.495, 11.929, 5.003], [0.499, 8.976, 9.106], [7.122, 1.959, 7.112], [0.034, 11.405, 6.506], [6.919, 7.282, 1.892], [1.077, 2.151, 3.971], [7.716, 6.245, 7.331], [9.218, 3.583, 9.834], [1.592, 13.519, 8.732], [3.805, 0.343, 11.268], [5.523, 2.434, 13.336], [11.829, 5.496, 11.127], [10.934, 1.474, 3.106], [10.864, 7.038, 0.344], [7.279, 0.605, 10.275], [4.145, 3.576, 5.805], [2.975, 11.313, 13.375], [10.228, 10.138, 1.837], [9.925, 3.886, 5.61], [2.873, 8.397, 11.327], [3.48, 10.05, 6.64], [8.735, 4.376, 2.163], [13.532, 2.176, 10.963], [13.335, 11.583, 3.133], [4.325, 9.685, 2.832], [5.56, 3.835, 9.906], [2.137, 6.627, 7.05]], "Se": [[2.054, 1.239, 0.628], [5.2, 7.002, 4.872], [12.246, 4.895, 2.847], [0.694, 4.869, 0.008], [6.069, 9.619, 13.061], [12.202, 12.192, 9.722], [9.323, 11.88, 12.344], [9.113, 1.758, 13.141], [3.691, 4.505, 2.102], [12.25, 5.397, 7.861], [1.887, 5.469, 10.295], [12.887, 10.471, 13.047], [11.846, 1.509, 7.601], [8.656, 11.045, 8.334], [3.428, 0.147, 5.444], [5.174, 6.023, 12.693], [5.236, 12.905, 1.991], [11.978, 8.287, 4.581], [0.988, 8.285, 1.761]]}}, "structure_relaxed_by_dft": {"cubic_cell_side_angstrom": 13.6, "positions_angstrom": {"Ge": [[10.218, 9.18, 8.472], [3.082, 11.778, 2.107], [2.853, 2.335, 2.536], [5.905, 7.871, 8.133], [6.36, 3.454, 5.542], [12.871, 7.288, 12.732], [10.326, 3.589, 3.422], [0.131, 4.037, 4.606], [9.136, 0.387, 4.132], [11.558, 10.427, 3.677], [1.971, 10.209, 10.289], [4.15, 10.232, 8.953], [7.218, 9.794, 6.758], [12.712, 13.064, 5.07], [9.769, 7.285, 6.713], [4.589, 11.952, 6.362], [7.243, 5.797, 5.143], [7.307, 2.642, 9.225], [9.657, 0.642, 11.052], [8.296, 10.948, 3.187], [0.336, 1.728, 8.758], [3.401, 7.739, 1.767], [8.811, 3.873, 12.098], [3.276, 2.426, 12.362], [0.158, 4.363, 11.371], [3.729, 5.25, 4.35], [10.609, 12.483, 0.982], [7.252, 7.285, 13.005], [6.01, 0.245, 12.322], [3.722, 0.989, 8.942], [6.491, 9.58, 1.915], [12.034, 3.559, 6.38], [6.747, 10.29, 10.161], [11.298, 10.82, 11.43], [1.004, 5.164, 8.164], [6.314, 4.117, 12.03], [1.593, 10.677, 4.837], [8.855, 6.627, 3.198], [4.642, 0.953, 3.537], [12.523, 10.291, 8.237], [1.043, 12.004, 11.938], [0.761, 8.341, 4.119], [3.589, 9.124, 13.274], [1.531, 6.107, 4.945], [12.538, 3.295, 0.822], [10.818, 4.915, 13.205]], "S": [[6.558, 11.576, 5.434], [1.576, 3.102, 7.511], [6.603, 2.052, 3.764], [7.262, 8.101, 9.992], [8.736, 8.898, 5.346], [10.58, 8.835, 10.696], [4.904, 12.492, 8.529], [8.494, 13.025, 2.03], [10.541, 11.949, 5.03], [0.469, 8.934, 9.106], [7.13, 1.967, 7.108], [0.082, 11.393, 6.564], [6.896, 7.298, 1.927], [1.067, 2.129, 3.939], [7.697, 6.232, 7.369], [9.241, 3.607, 9.857], [1.587, 13.532, 8.711], [3.816, 0.351, 11.276], [5.572, 2.405, 13.342], [11.838, 5.506, 11.136], [10.959, 1.515, 3.06], [10.882, 7.038, 0.335], [7.323, 0.605, 10.24], [4.13, 3.567, 5.776], [2.992, 11.312, 13.328], [10.226, 10.153, 1.856], [9.929, 3.862, 5.611], [2.797, 8.349, 11.381], [3.478, 10.039, 6.668], [8.721, 4.407, 2.167], [0.005, 2.166, 10.982], [13.38, 11.598, 3.16], [4.332, 9.73, 2.8], [5.57, 3.829, 9.906], [2.182, 6.626, 7.046]], "Se": [[2.06, 1.224, 0.625], [5.176, 7.02, 4.907], [12.262, 4.936, 2.844], [0.683, 4.914, 13.599], [6.073, 9.594, 13.061], [12.239, 12.186, 9.735], [9.362, 11.929, 12.359], [9.104, 1.759, 13.179], [3.736, 4.477, 2.087], [12.282, 5.462, 7.807], [1.892, 5.471, 10.293], [12.918, 10.507, 13.099], [11.827, 1.526, 7.64], [8.659, 11.07, 8.346], [3.363, 0.091, 5.397], [5.145, 6.008, 12.716], [5.268, 12.95, 1.94], [11.997, 8.299, 4.612], [0.98, 8.365, 1.743]]}}, "run_times": ["melt and quench on a learned NEP in LAMMPS, and an anneal on PET-MAD-S 1.6, 6 runs (100 atoms): 1,244 to 1,443 s each on 4 vCPUs (AMD EPYC).", "r²SCAN+rVV10 relaxation in VASP, 6 runs (100 atoms): 300 to 967 s each on 16 vCPUs (AMD EPYC, Intel Xeon).", "r²SCAN response to a field in VASP, with no result: 3,271 s on 16 vCPUs (Intel Xeon).", "r²SCAN+rVV10 elastic constants in VASP, 6 runs (100 atoms): 712 to 1,506 s each on 16 vCPUs (AMD EPYC).", "HSE06 levels in VASP, 4 runs (100 atoms): 129 to 226 s each on 16 vCPUs (AMD EPYC, Intel Xeon).", "r²SCAN optical spectrum in VASP, 4 runs (100 atoms): 447 to 721 s each on 16 vCPUs (AMD EPYC).", "r²SCAN response to a field in VASP, 3 runs (100 atoms): 2,034 to 2,976 s each on 16 vCPUs (AMD EPYC).", "r²SCAN+rVV10 force constants in VASP, 3 runs (100 atoms): 587 to 1,002 s each on 16 vCPUs (AMD EPYC)."]}